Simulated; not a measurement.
{"formula": "V4O5F7", "space_group": "P1", "property": "orbital make-up of the electronic states", "method": {"name": "r²SCAN+U (U = 1 eV on V), with Löwdin's projections of the states", "program": "our DFT code", "known_error": "In our tests on eleven compounds of Cr to Ni, VASP's U, which acts on other orbitals than our DFT code's, gave the d states 1 to 9 points more of the valence edge, in one made the lowest empty state another band's, and moved the d states' centre up by up to 0.4 eV and the anion's p down by up to 0.6 in the five where those were compared, while another choice of orbitals often changes a share by 10 to 60% of itself."}, "notes": ["Our DFT code projects the states on free atoms' orbitals, made orthogonal by Löwdin's method, and our own script averages over energy, so counts and shares are approximate.", "A shell's centre is the mean energy of the middle 80% of its filled states, over all its element's atoms, and its marks are the means around their 10% and 90% points. Its count includes its share of the bonds, so a formally empty shell has one too.", "What a shell has below the lowest energy that is counted, as in the 2s bands of N, O and F, is left out, so its count can be short.", "Energies are from the valence-band top, and states are counted down to −12 eV. A shell may have gaps between its marks, so its centre is a mean and needn't be a level. Weight in a distant band can pull a mark far out, and the centre too.", "The U lowers the filled states of the shell that it acts on and raises the empty ones, so these figures depend on its size.", "The shares of the highest filled and the lowest empty state are means over any states that are degenerate with them. Those within 0.3 eV can differ, since a flatter band nearby can outweigh that state.", "The rest of the states lies in shells that aren't named, such as most elements' outer s, or in no orbital, as between the atoms. Most metals' empty p shells aren't projected on, so their neighbours' counts and shares take in part of that weight.", "The remaining notes are on the crystal's structure and ground state.", "In our tests on five chlorides and bromides, the gap in r²SCAN with a U was up to 1.5 eV too narrow. We have tested no fluoride, whose gap may be several eV too narrow.", "r²SCAN+U can choose the wrong magnetic order, or give one to a crystal that really has none.", "A U can give moments to a compound with one d electron that really has none, as it does the metal SrVO₃, and VO₂, whose ions really pair."], "caution": "The crystal's structure or ground state is in some doubt; see the notes after the results.", "values": {"filled_shells": {"V 3d": {"electrons_per_atom": 2.8, "centre_eV": -3.94, "lower_mark_eV": -6.3, "upper_mark_eV": -0.2}, "O 2p": {"electrons_per_atom": 4.6, "centre_eV": -3.69, "lower_mark_eV": -5.7, "upper_mark_eV": -2.2}, "F 2p": {"electrons_per_atom": 5.6, "centre_eV": -4.67, "lower_mark_eV": -6.4, "upper_mark_eV": -2.9}}, "shares_within_0.3_eV_of_the_valence_band_top_percent": {"V 3d": 79, "F 2p": 16, "O 2p": 4, "the rest": 1}, "shares_within_0.3_eV_of_the_conduction_band_bottom_percent": {"V 3d": 80, "O 2p": 15, "F 2p": 3, "the rest": 2}, "shares_of_the_highest_filled_state_percent": {"V 3d": 77, "F 2p": 15, "O 2p": 6, "the rest": 2}, "shares_of_the_lowest_empty_state_percent": {"V 3d": 82, "O 2p": 14, "F 2p": 3, "the rest": 2}}, "structure": {"cell": {"a": 5.141, "b": 5.249, "c": 8.841, "alpha": 106.07, "beta": 90.06, "gamma": 119.07}, "sites": [["V", "1a", 0, 0, 0], ["V", "1a", 0.2068, 0.5286, 0.7589], ["V", "1a", 0.456, 0.0182, 0.4888], ["V", "1a", 0.7378, 0.519, 0.2578], ["O", "1a", 0.0585, 0.3068, 0.8669], ["O", "1a", 0.0906, 0.7832, 0.8205], ["O", "1a", 0.0979, 0.805, 0.4114], ["O", "1a", 0.561, 0.301, 0.3681], ["O", "1a", 0.9531, 0.7884, 0.1122], ["F", "1a", 0.429, 0.2858, 0.0686], ["F", "1a", 0.4375, 0.3058, 0.6673], ["F", "1a", 0.47, 0.7862, 0.6158], ["F", "1a", 0.5869, 0.7973, 0.3211], ["F", "1a", 0.5841, 0.8001, 0.9048], ["F", "1a", 0.9288, 0.283, 0.5721], ["F", "1a", 0.9418, 0.304, 0.1607]], "relaxed_in": "r²SCAN+U (U = 1 eV on V)", "starting_structure": "a calculated one from the Materials Project"}, "ground_state": {"method": "r²SCAN+U", "program": "our DFT code", "energy_above_hull_meV_per_atom": 12, "magnetic_order": "antiferromagnetic", "kind_of_order_is_decided_in_this_method": false}, "notes_on_the_results": {"notes": ["The remaining notes are on the crystal's structure and ground state.", "Another structure of this formula, one from the Materials Project in space group P1 too but with its atoms arranged differently, lies 6 meV per atom below the crystal.", "The magnetic order is undecided, since the lowest states are too close to rank with confidence.", "The electrons with a U may settle in several states, and this is the lowest that a search found in this cell."]}, "run_times": {"this_property": ["Our DFT code, r²SCAN+U single point with density of states (32 atoms, 108 k-points, 624-point k-mesh for the density of states, spin-polarised): 12 min on 16 vCPUs (AMD EPYC)."]}}